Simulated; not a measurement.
{"formula": "Ba2Mg", "space_group": "Pnma", "property": "magnetic ground state among collinear orders", "method": {"name": "r²SCAN", "program": "dft", "known_error": "On metals with no moment on V to Ni or in an f shell in our tests, it told rightly whether a magnet has a net moment or is an antiferromagnet in 4 of 7, gave moments to 7 of 18 that have no magnetic order, and made weak magnets' moments several times too large. Its competing phases and elements may have used any of our builds. Put on one zero, their energies agreed within 0.13 meV per atom in nine of ten, but about one magnetic run in fifty ended in another state."}, "notes": ["The moments are spins alone, and a site's is that within a sphere whose radius is about 0.4 of its atom's shortest bond.", "A label such as Ba2 counts that element's sites, in the structure's order."], "caution": "Some of these results are doubtful; see the notes after them.", "structure": {"cell": {"a": 8.274, "b": 6.146, "c": 11.592}, "sites": [["Ba", "4c", 0.0361, 0.25, 0.2025], ["Ba", "4c", 0.1805, 0.25, 0.5646], ["Mg", "4c", 0.2175, 0.25, 0.8892]], "relaxed_in": "r²SCAN", "starting_structure": "a calculated one from the Alexandria database"}, "values": {"magnetic_order": "antiferromagnetic", "kind_of_order_is_decided_in_this_method": true, "net_moment_μB_per_formula_unit": 0.0}, "ground_state": {"method": "r²SCAN", "program": "dft", "energy_above_hull_meV_per_atom": 16}, "notes_on_the_results": {"notes": ["By their coarse meshes of k-points, the list's energies can be several meV off.", "Another structure of this formula, one built by analogy in space group I4/mmm, lies 9 meV per atom below the crystal.", "Spins are opposed in all of the Ba2–Ba2 pairs at 4.54 Å and in all at 5.97 Å. The spins form alternating (011) layers, 2.0 to 3.4 Å apart. Only some starts reach its moments, and DFT often gives such a metal moments that the real one lacks, so this one's may not be real.", "This is the lowest state found from seven collinear starts. The list's distances and energies, per magnetic atom, are from rougher runs with fewer k-points, on the structure relaxed from parallel spins. With the two compared states relaxed and with the full k-points, this state lies 21 meV per magnetic atom below the state without moments. The list leaves out further states, from −29 up. The atoms that count as magnetic here are half of the Ba."]}}